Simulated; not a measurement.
{"formula": "V6Fe5Ni", "space_group": "Immm", "property": "magnetic ground state among collinear orders", "method": {"name": "r²SCAN", "program": "dft", "known_error": "On metals of V to Ni other than oxides and halides in our tests, it told rightly whether a magnet has a net moment or is an antiferromagnet in 82 of 96, made strong magnets' net moments 14% too large on average, and gave moments to 13 of 22 that have no magnetic order. Its competing phases and elements may have used any of our builds. Put on one zero, their energies agreed within 0.13 meV per atom in nine of ten, but about one magnetic run in fifty ended in another state."}, "notes": ["The moments are spins alone, and a site's is that within a sphere whose radius is about 0.4 of its atom's shortest bond.", "A label such as V1 counts that element's sites, in the structure's order.", "The polarisation is averaged over about 0.1 eV.", "Moments that are too large can reverse the polarisation's sign, as they do in iron.", "r²SCAN puts the magnetic metals Cr, Fe and Co too low in energy beside many of their compounds, so one that has been made can seem unstable, most of all where that element is among its competing phases.", "In our tests r²SCAN made most magnetic metals' net moments too large, a few by over half. A weak moment can be several times too large, and even a large one may not be real."], "caution": "Some of these results are doubtful; see the notes after them.", "values": {"magnetic_order": "ferrimagnetic", "kind_of_order_is_decided_in_this_method": true, "net_moment_μB_per_formula_unit": 1.15, "magnetisation_T": 0.089, "site_moments_μB": {"V1": -1.39, "V2": -1.4, "Fe1": 2.38, "Fe2": 2.46, "Fe3": 2.41, "Ni": -0.51}, "spin_polarisation_at_fermi_level_percent": 3, "list_of_orders": [{"order": "the ground state's order (spins opposed in all of the Fe3–V1 pairs at 2.51 Å, all of the Fe1–V1 pairs at 2.53 Å and all of the Fe2–V2 pairs at 2.53 Å)", "energy_meV_per_magnetic_atom": 0}, {"order": "spins opposed in half of the Fe3–V1 pairs at 2.51 Å, all of the Fe1–V1 pairs at 2.53 Å and all of the Fe2–V2 pairs at 2.53 Å (0.7 μB on Ni)", "energy_meV_per_magnetic_atom": 44}, {"order": "spins opposed in all of the Fe3–V1 pairs at 2.51 Å, none of the Fe1–V1 pairs at 2.53 Å and all of the Fe2–V2 pairs at 2.53 Å (0.6 μB on Ni)", "energy_meV_per_magnetic_atom": 45}]}, "structure": {"cell": {"a": 4.14, "b": 5.875, "c": 12.442}, "sites": [["V", "4g", 0, 0.2468, 0], ["V", "8l", 0, 0.2506, 0.3326], ["Fe", "2b", 0, 0.5, 0.5], ["Fe", "4i", 0, 0, 0.1672], ["Fe", "4j", 0.5, 0, 0.3379], ["Ni", "2c", 0.5, 0.5, 0]], "relaxed_in": "r²SCAN", "starting_structure": "a calculated one from the Alexandria database"}, "ground_state": {"method": "r²SCAN", "program": "dft", "energy_above_hull_meV_per_atom": 85}, "notes_on_the_results": {"notes": ["By their coarse meshes of k-points, the list's energies can be several meV off.", "Spins are opposed in all of the Fe3–V1 pairs at 2.51 Å and in all of the Fe1–V1 pairs at 2.53 Å.", "This is the lowest state found from 86 collinear starts. The list's distances and energies, per V or Fe or Ni atom, are from rougher runs with fewer k-points, on the structure relaxed from parallel spins. Some spins of a parallel start turned over by themselves, so there is no relaxed parallel state to compare with. The list leaves out further states, from +52 up."]}}